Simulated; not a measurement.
{"series": "Responses to fields and strains: Fluorite oxides with 4 Y on cation sites and 2 anion vacancies, in a cell of 32 formula units, as a (111) film at -2% strain", "what_changes": "the host", "about": "These values are gathered from the members' own records, and the series may have further members that aren't given here. A pair of members is compared in the methods that have both. The methods disagree on it if two put it in opposite orders, each by more than any stated margin, and it's otherwise too close to tell if one is within that margin. Signs are counted likewise. A percentage is null where the mean size is within the margin. Agreement between methods doesn't show that they're right.", "quantities": [{"quantity": "the polar phase's static permittivity normal to the film", "methods_and_checks": ["DFT, for one domain at 0 K, from structures that the learned potential PET-MAD proposed. Each functional has its own relaxations. Against measurements, the static permittivity of stress-free cells in r²SCAN+rVV10 had errors of −31 to +145% (8 values) in HfO2 and its alloys and −11 to +27% (6 values) in ZrO2 and its alloys."], "members": [{"member": "Hf0.5Zr0.5O2", "r²SCAN+rVV10": 23.6, "r²SCAN": 24.2, "PBEsol": 25.0, "LDA": 24.1}, {"member": "HfO2", "r²SCAN+rVV10": 21.7, "r²SCAN": 22.3, "PBEsol": 23.1, "LDA": 22.0}, {"member": "ZrO2", "note": "No value in r²SCAN+rVV10. It relaxed to a structure nearer to the tetragonal phase."}], "agreement": {"margin": 0.2, "all methods": {"on_each_member's_sign": {"agree": 2, "disagree": 0}, "on_each_pair's_order": {"agree": 1, "disagree": 0}}, "r²SCAN against r²SCAN+rVV10": {"on_each_member's_sign": {"agree": 2, "disagree": 0}, "on_each_pair's_order": {"agree": 1, "disagree": 0}, "mean_difference": 0.6, "mean_absolute_difference_as_percent_of_the_mean_size": 2.6, "mean_absolute_difference_in_changes_between_members_as_percent_of_their_mean_size": 0.0}, "PBEsol against r²SCAN+rVV10": {"on_each_member's_sign": {"agree": 2, "disagree": 0}, "on_each_pair's_order": {"agree": 1, "disagree": 0}, "mean_difference": 1.4, "mean_absolute_difference_as_percent_of_the_mean_size": 6.2, "mean_absolute_difference_in_changes_between_members_as_percent_of_their_mean_size": 0.0}, "LDA against r²SCAN+rVV10": {"on_each_member's_sign": {"agree": 2, "disagree": 0}, "on_each_pair's_order": {"agree": 1, "disagree": 0}, "mean_difference": 0.4, "mean_absolute_difference_as_percent_of_the_mean_size": 1.8, "mean_absolute_difference_in_changes_between_members_as_percent_of_their_mean_size": 10.5}}}, {"quantity": "the polar phase's e33, in C/m²", "methods_and_checks": ["DFT, for one domain at 0 K, from structures that the learned potential PET-MAD proposed. Each functional has its own relaxations. Signs are for an axis along the polarisation, as counted from the fluorite structure. This quantity wasn't checked against measurements in HfO2 or ZrO2."], "members": [{"member": "Hf0.5Zr0.5O2", "r²SCAN": -0.87, "PBEsol": -1.0, "LDA": -1.23}, {"member": "HfO2", "r²SCAN": -0.9, "PBEsol": -1.01, "LDA": -1.19}, {"member": "ZrO2", "note": "No value in r²SCAN+rVV10. It relaxed to a structure nearer to the tetragonal phase."}]}, {"quantity": "the polar phase's d33 with its plane clamped, in pm/V", "methods_and_checks": ["DFT, for one domain at 0 K, from structures that the learned potential PET-MAD proposed. Each functional has its own relaxations. Signs are for an axis along the polarisation, as counted from the fluorite structure. This quantity wasn't checked against measurements in HfO2 or ZrO2."], "members": [{"member": "Hf0.5Zr0.5O2", "r²SCAN": -2.57, "PBEsol": -2.35, "LDA": -1.98}, {"member": "HfO2", "r²SCAN": -2.32, "LDA": -1.73}, {"member": "ZrO2", "note": "No value in r²SCAN+rVV10. It relaxed to a structure nearer to the tetragonal phase."}]}, {"quantity": "the tetragonal phase's static permittivity normal to the film, with its fourfold axis at about 55° to the film's normal", "methods_and_checks": ["DFT, for one domain at 0 K, from structures that the learned potential PET-MAD proposed. Each functional has its own relaxations. Against measurements, the static permittivity of stress-free cells in r²SCAN+rVV10 had errors of −31 to +145% (8 values) in HfO2 and its alloys and −11 to +27% (6 values) in ZrO2 and its alloys."], "members": [{"member": "Hf0.5Zr0.5O2", "note": "In r²SCAN the tetragonal cell has distorted with the cell's own period, and only 76% of the Hf and Zr that could have eight bonds keep them. That can halve its permittivity. The tetragonal phase's ions don't respond linearly to fields of ±1 MV/cm in r²SCAN+rVV10, so its linear values may hold only for much smaller ones.", "r²SCAN+rVV10": 52.9, "r²SCAN": 204.5, "PBEsol": 42.1, "LDA": 34.8}, {"member": "HfO2", "note": "In every method the tetragonal cell has distorted with the cell's own period, and only 52 to 67% of the Hf and Zr that could have eight bonds keep them. That can halve its permittivity.", "r²SCAN+rVV10": 63.0, "r²SCAN": 42.2, "PBEsol": 56.9, "LDA": 51.3}, {"member": "ZrO2", "note": "In r²SCAN and PBEsol the tetragonal cell has distorted with the cell's own period, and only 62 to 76% of the Hf and Zr that could have eight bonds keep them. That can halve its permittivity. The other methods are in a less distorted form.", "r²SCAN+rVV10": 37.0, "r²SCAN": 38.8, "PBEsol": 42.8, "LDA": 34.5}], "agreement": {"margin": 0.4, "all methods": {"on_each_member's_sign": {"agree": 3, "disagree": 0}, "on_each_pair's_order": {"agree": 1, "disagree": 2}}, "r²SCAN against r²SCAN+rVV10": {"on_each_member's_sign": {"agree": 3, "disagree": 0}, "on_each_pair's_order": {"agree": 2, "disagree": 1}, "mean_difference": 44.2, "mean_absolute_difference_as_percent_of_the_mean_size": 113.9, "mean_absolute_difference_in_changes_between_members_as_percent_of_their_mean_size": 663.1}, "PBEsol against r²SCAN+rVV10": {"on_each_member's_sign": {"agree": 3, "disagree": 0}, "on_each_pair's_order": {"agree": 2, "disagree": 1}, "mean_difference": -3.7, "mean_absolute_difference_as_percent_of_the_mean_size": 14.8, "mean_absolute_difference_in_changes_between_members_as_percent_of_their_mean_size": 63.8}, "LDA against r²SCAN+rVV10": {"on_each_member's_sign": {"agree": 3, "disagree": 0}, "on_each_pair's_order": {"agree": 2, "disagree": 0, "too_close_to_tell": 1}, "mean_difference": -10.8, "mean_absolute_difference_as_percent_of_the_mean_size": 21.1, "mean_absolute_difference_in_changes_between_members_as_percent_of_their_mean_size": 60.0}}}]}